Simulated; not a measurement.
{"material": "amorphous Ge₁₈Se₈₂", "nominal_atomic_percent": {"Ge": 18.0, "Se": 82.0}, "how_its_cells_were_made": "A learned potential (a NEP) cooled 6 melts of about 100 atoms (starting temperature 1200 K) at 0.7 K/ps, under 0.3 GPa, and another, PET-MAD, annealed them. VASP, in r²SCAN+rVV10 without spin, then relaxed each glass's atoms and volume at 0 K. The melts were cooled under a load, which was chosen to bring six trial glasses near their measured densities. So fast a quench leaves more disorder than a real glass has, and the composition may really crystallise or unmix.", "cell": "Number 4 of 6. One cell's values scatter about the glass's.", "atoms_in_the_cell": {"Ge": 18, "Se": 82}, "structure": {"method": "A learned potential's quench, last relaxed in r²SCAN+rVV10 by our DFT code.", "cubic_cell_side_angstrom": 14.523, "positions_angstrom": {"Ge": [[11.14, 6.77, 7.27], [4.72, 11.5, 13.34], [6.58, 2.84, 4.58], [9.29, 2.57, 2.08], [2.28, 7.16, 4.25], [12.4, 11.07, 10.06], [9.98, 12.71, 9.35], [12.07, 1.28, 9.42], [8.39, 14.07, 3.87], [2.45, 13.04, 0.97], [6.93, 8.41, 14.26], [13.22, 3.63, 7.97], [10.14, 8.87, 1.36], [1.36, 10.05, 6.32], [1.06, 0.96, 8.34], [13.01, 7.45, 14.26], [1.11, 10.53, 3.42], [7.29, 8.74, 8.97]], "Se": [[10.41, 6.55, 4.99], [3.87, 11.16, 8.41], [13.76, 0.6, 0.36], [7.06, 10.18, 5.45], [12.57, 11.11, 13.75], [11.98, 1.79, 7.09], [13.22, 9.1, 8.97], [10.85, 3.04, 3.85], [11.61, 3.07, 13.46], [10.06, 0.4, 10.31], [3.84, 4.12, 0.24], [3.57, 0.15, 4.04], [0.45, 12.3, 2.01], [7.02, 4.84, 5.8], [1.77, 7.72, 6.5], [4.65, 6.74, 4.09], [6.8, 6.11, 13.75], [3.32, 0.63, 1.75], [6.94, 10.97, 9.84], [4.45, 12.99, 7.08], [13.99, 6.53, 11.11], [14.19, 9.49, 14.25], [1.66, 4.87, 4.1], [11.93, 6.89, 12.22], [4.73, 3.63, 9.15], [14.11, 0.2, 10.04], [1.51, 11.04, 8.47], [5.46, 9.35, 12.62], [4.28, 2.29, 13.3], [11.28, 10.75, 1.97], [4.21, 2.84, 4.88], [2.22, 6.09, 9.45], [7.64, 12.06, 1.19], [6.58, 4.58, 10.22], [12.38, 3.51, 10.19], [11.35, 9.11, 7.49], [7.0, 3.17, 2.29], [13.32, 5.83, 7.14], [1.28, 0.74, 4.62], [11.9, 0.74, 13.41], [9.09, 9.21, 13.75], [11.47, 6.87, 1.41], [2.99, 10.92, 4.81], [5.95, 13.33, 12.55], [9.75, 4.34, 5.48], [6.47, 12.93, 3.08], [11.98, 12.43, 8.12], [0.78, 13.99, 6.46], [13.8, 3.86, 1.62], [3.59, 7.84, 10.18], [7.77, 1.08, 5.6], [8.99, 7.54, 10.2], [1.46, 8.38, 2.39], [13.73, 11.97, 11.76], [9.52, 3.52, 14.41], [13.09, 1.63, 2.34], [2.9, 0.43, 9.79], [4.85, 0.29, 8.53], [9.11, 10.66, 4.36], [9.46, 5.8, 8.71], [7.43, 2.63, 11.19], [13.85, 4.91, 3.69], [8.37, 7.9, 2.76], [9.84, 12.74, 5.21], [2.05, 13.64, 13.21], [2.61, 11.6, 12.23], [10.2, 10.98, 10.95], [4.09, 11.36, 1.11], [4.54, 5.15, 5.87], [9.64, 0.23, 1.93], [2.99, 4.21, 10.61], [0.54, 6.17, 14.48], [6.65, 2.49, 13.4], [5.25, 7.64, 8.44], [0.25, 4.84, 12.54], [1.01, 3.21, 7.57], [7.95, 12.3, 8.18], [6.42, 8.96, 1.99], [7.59, 13.89, 14.29], [13.91, 10.41, 5.04], [7.91, 8.37, 6.7], [4.42, 6.01, 13.58]]}}, "density": {"method": "The volume that VASP's r²SCAN+rVV10 gave after the learned potential's quench.", "known_error": "It was about 4% under the measured density in 32 chalcogenide glasses and films.", "g_per_cm3": 4.22}, "thermal_conductivity": {"method": "Calculated by the harmonic theory of Allen and Feldman, in r²SCAN+rVV10 without spin, by our plane-wave PAW DFT code. That relaxed the cell's atoms again at its volume, to 0.003 eV/Å, and found its force constants by perturbation theory, at 300 eV and Γ. They were interpolated to 4×4×4 wavevectors, with the long-ranged forces of the Born charges. A mode's diffusivity sums its couplings to the others by the heat flux, and we gave that sum's delta function a Gaussian's standard deviation of 0.38 meV, which is four spacings of the lower half of the modes. The modes have Bose–Einstein statistics, and the structure is frozen at every temperature. Anharmonicity, the long free paths of sound waves, any electrons' heat and a film's interfaces are left out.", "known_error": "It usually reads low, and it failed its check on changes. For about 35 chalcogenide glasses and films at room temperature, it gave a median of about 0.75 of the measured value, and 0.6 to 1.15 for eight in ten. Most bulk selenides read about 0.7, as did Ge₂Sb₂Te₅, the best-measured film, while one laboratory's films and two Te-rich glasses mostly read high. It followed the changes among bulk Ge–Ga–Se glasses, but among like tellurides it did worse than assuming none. Other temperatures are unchecked, and many such glasses soften or crystallise below 600 K.", "at_300_k_w_per_m_k": 0.129, "along_x_y_and_z_at_300_k_w_per_m_k": [0.121, 0.157, 0.108], "by_temperature_w_per_m_k": {"100 K": 0.118, "150 K": 0.124, "200 K": 0.127, "250 K": 0.128, "300 K": 0.129, "400 K": 0.13, "500 K": 0.13, "600 K": 0.13}}, "dielectric_response": {"method": "Perturbation theory in r²SCAN+rVV10 by our DFT code, on one shifted k-point, with the ions' part from the harmonic modes at Γ. One soft mode can dominate that part in a cell.", "known_error": "These weren't checked against measurements, and defect levels in a quenched cell's gap can inflate them. In 99 chalcogenide cells the electronic constant was a median 6% above that of a method in VASP, and the static one 9%.", "electronic_dielectric_constant": 6.96, "static_dielectric_constant": 13.1, "mean_born_charges_e": {"Ge": 2.39, "Se": -0.52}}, "run_times": ["r²SCAN+rVV10 relaxation, perturbation theory with a field and Allen–Feldman sums in our DFT code (100 atoms): 1,295 s on 16 vCPUs (AMD EPYC)."]}